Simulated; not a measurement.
{"formula": "CsNaPtSb2", "space_group": "Cmcm", "property": "refractive index and optical absorption", "method": {"name": "r²SCAN+rVV10 by independent particles, moved to HSE06's gap, without excitons, local fields, phonons or spin–orbit coupling", "program": "dft", "known_error": "In our tests on 54 crystals with direct gaps over 1.2 eV, it missed the refractive index measured below the gap by 3% on average, while Abbe numbers were about a quarter too high, and absorption near the edge was often only half the measured."}, "notes": ["If p, d or f levels of Pt and Sb form a band edge, spin–orbit coupling mixes them, which can brighten a weak or forbidden transition, though not one that parity forbids, and can shrink the spread between polarisations.", "The onsets share the error of HSE06's gap. In our tests on nine compounds of Pd, Pt or Ir without moments, none an oxide, fluoride or chloride, HSE06 missed the measured gap by 0.3 eV on average, either way.", "Coordinates of k are in the reciprocal axes of the conventional cell.", "The remaining notes are on the crystal's structure and ground state.", "Without spin–orbit coupling, a narrow gap in r²SCAN+rVV10 of a compound of Sb, Te, Hg or Tl can be too wide as well as too narrow."], "structure": {"cell": {"a": 7.33, "b": 13.409, "c": 6.36}, "sites": [["Cs", "4c", 0, 0.3965, 0.25], ["Na", "4c", 0, 0.813, 0.25], ["Pt", "4a", 0, 0, 0], ["Sb", "8g", 0.1908, 0.1212, 0.25]], "relaxed_in": "r²SCAN+rVV10", "starting_structure": "a calculated one, made by putting other elements into a structure from the Materials Project or the Crystallography Open Database and relaxing it with the learned potential PET-OMat"}, "values": {"refractive_index_at_long_wavelengths": 3.45, "electronic_permittivity": 11.9, "refractive_index_at_589_nm": 3.58, "refractive_index_at_589_nm_by_polarisation": {"along a": 3.34, "along b": 3.63, "along c": 3.8}, "birefringence_at_long_wavelengths": 0.305, "birefringence_at_589_nm": 0.455, "abbe_number": null, "onset_of_direct_absorption_at_1_per_μm_eV": 1.44, "onset_above_band_gap_eV": 0.44, "onset_of_direct_absorption_at_10_per_μm_eV": 1.58, "direct_absorption_at_589_nm_per_μm": 48, "efficiency_of_an_ideal_solar_cell_0.5_μm_thick_by_direct_absorption_percent": 21.9}, "ground_state": {"method": "r²SCAN+rVV10", "program": "dft", "energy_above_hull_meV_per_atom": 36, "magnetic_order": "none"}, "notes_on_the_results": {"notes": ["Every transition is moved up by 0.51 eV, which makes the least direct gap 1.17 eV, as in HSE06. The band gap in HSE06 is 1.00 eV, and without phonons nothing is absorbed between the two.", "The transition across r²SCAN+rVV10's least direct gap, at a point near k = (0.51, 0.21, 0), is weak: its Kane energy 2|p|²/m is 0.02 eV, as a mean over polarisations (0.00 along a, 0.00 along b and 0.07 along c). The first transition at that point whose mean Kane energy is 1 eV or more lies 0.51 eV higher.", "Some polarisation reaches 1 per μm at 1.37 eV, and at 1.53 eV all of them do, a spread of 0.16 eV. By axis, it is first reached at 1.37 eV along a, 1.53 eV along b and 1.44 eV along c.", "Up to 8 eV, the mean ε₂, smoothed by 0.1 eV, has a peak of 20 at 1.8 eV.", "Light of 589 nm lies above the direct gap, so the index there is the real part of a complex one, which we haven't tested and which can change fast with the wavelength. The mean index doesn't rise from 656 nm to 486, where it is 3.91 and 2.43, so it has no Abbe number.", "Sunlight (AM1.5G) offers 48.4 mA/cm² above the band gap of 1.00 eV, of which a film 500 nm thick on a mirror, with no reflection at its front, absorbs 34.1 by direct transitions. With only the radiative loss of a perfect absorber with that gap, a film's efficiency would be 21.9%."]}, "run_times": {"this_property": ["HSE06 single point with band energies (10 atoms, 48 k-points, bands at 7 k-points): 33 s on 16 vCPUs (Intel Xeon).", "r²SCAN+rVV10 single point with independent-particle optics (10 atoms, 120 k-points, 60-point k-mesh for the optics, 131 bands, k·p interpolation between the k-points): 2.1 min on 4 vCPUs (Intel Xeon).", "r²SCAN+rVV10 single point with independent-particle optics (10 atoms, 120 k-points, 1 k-point for the optics, 27 empty bands): 71 s on 4 vCPUs (Intel Xeon).", "Together these used 22 vCPU-minutes."]}}